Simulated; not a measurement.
{"formula": "InAlP2", "space_group": "I-42d", "property": "relaxed structure and ground state", "method": {"name": "revPBE", "program": "dft", "in_general": "The crystal is relaxed with density functional theory in a plane-wave PAW code, using revPBE, a GGA functional, with spin. DFT starts from a learned potential's guess (PET-MAD or PET-OMat) where that lies near the starting structure, and from the starting structure too where the guess goes far. A few collinear magnetic orders are tried wherever a moment survives, and the relaxation keeps the starting symmetry unless such an order lowers it. All this is at 0 K, for perfectly ordered crystals, without zero-point energy, spin–orbit coupling, a Hubbard U or long-range dispersion forces.", "caveats": ["The real crystal is zinc blende with In and Al at random. This is an ordered model of it, of the chalcopyrite type."]}, "structure": {"cell": {"a": 5.764, "c": 11.471}, "sites": [["In", "4a", 0, 0, 0], ["Al", "4b", 0, 0, 0.5], ["P", "8d", 0.2782, 0.25, 0.125]], "relaxed_in": "revPBE", "starting_structure": "a calculated one from the Alexandria database", "before_relaxation": {"space_group": "I-42d", "cell": {"a": 5.725, "c": 11.394}, "sites": [["In", "4a", 0, 0, 0], ["Al", "4b", 0, 0, 0.5], ["P", "8d", 0.2781, 0.25, 0.125]]}}, "values": {"volume_Å3_per_atom": 23.82, "density_g_per_cm3": 3.55, "formation_energy_eV_per_atom": -0.434, "band_gap_eV": 1.65, "least_direct_gap_eV": 1.65, "magnetic_order": "none"}, "notes_on_the_results": {"notes": ["Relaxed InAlP₂: space group I-42d, 8 atoms in the primitive cell, 23.82 Å³ per atom, 3.55 g/cm³", "Neighbours: In has 4 P at 2.59 Å [InP₄ tetrahedron]. Al has 4 P at 2.40 Å [AlP₄ tetrahedron]. P has 2 Al at 2.40 Å and 2 In at 2.59 Å.", "Formation energy: −0.434 eV per atom, from tetragonal In (space group I4/mmm), fcc Al (space group Fm-3m) and black P (space group Cmce; measured enthalpies usually start from red P or else from white P, which lies higher).", "Magnetism: no moments survive from a start with parallel spins.", "Band gap (revPBE): 1.65 eV, direct, at Γ."]}, "run_times": {"this_calculation": ["The learned potential PET-MAD, first guess at the structure, which DFT may not use (8 atoms): 18 s on 4 vCPUs (Intel Xeon).", "revPBE single point, 2 runs (8 atoms): 5 s (75 k-points, spin-polarised) and 5 s (200 k-points) on 4 vCPUs (AMD EPYC).", "revPBE relaxation (8 atoms, 75 k-points, 5 steps): 7 s on 4 vCPUs (AMD EPYC).", "revPBE single point with band energies, 2 runs (8 atoms, 75 k-points): 5 s (bands at 49 k-points) and 7 s (bands at 13 k-points) on 4 vCPUs (AMD EPYC).", "Together these used 3.1 vCPU-minutes."]}}